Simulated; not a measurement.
{"material": "A free film of tetragonal (P4₂/nmc) HfO2 with (001) faces, 6 layers of cations thick, at +1.5% biaxial strain, bare", "series": ["A free film of tetragonal (P4₂/nmc) HfO2 with (001) faces, 6 layers of cations thick, bare. What changes is the strain.", "A free film of HfO2 with faces that come from the fluorite cube's {100}, 6 layers of cations thick, at +1.5% biaxial strain, bare. What changes is the phase and its face.", "A free film of a compound in the phase tetragonal (P4₂/nmc) with (001) faces, 6 layers of cations thick, at +1.5% biaxial strain, bare. What changes is the compound."], "method": "Plane-wave PAW DFT in VASP 6.6.1, with static nuclei and a 600 eV cutoff, on a neutral periodic film of Hf12O24 with 14 Å of vacuum and a dipole correction. It was cut from the crystal's r²SCAN+rVV10 structure (indexed on a cell of 3.565, 3.565 and 5.157 Å at 90.0°, 90.0° and 90.0°), with a face of 5.118 × 5.118 Å at 90.0°. Energies are on a 2×2 k-mesh that is shifted off Γ. Levels are on a 2×2 one with Γ, which can miss a band's edge, and so are HSE06's energies, as differences from r²SCAN+rVV10's. One-shot HSE06 is HSE06's energy and levels on r²SCAN+rVV10's orbitals, without self-consistency. There is no vibrational energy, substrate or electrode. The learned potential PET-MAD, with an electrostatic term of ours, relaxed 160 arrangements of a face on 1 cut between the layers of cations, with the inside held, and then 34 whole films. It also relaxed 3 starts made from the forms that like films take at another thickness or strain, in a smaller cell or in a like compound. With steps from PET-MAD, r²SCAN+rVV10 relaxed 4 structures, and this is the lowest that keeps the phase. The others ended -0.23, +0.26 and -0.82 eV from it. One that only DFT keeps may have little or no barrier against leaving its phase. No larger cell was searched, and no other phase unless this film or a like one fell into it. Every atom was free, with no symmetry. The other functionals' values are single points on that structure and on its crystal's. By our own marks, a film keeps its phase if at most a twentieth of its middle layers' bonds break, as few are new, and as vectors they lie within 0.3 Å of the crystal's on average, and keep 40% of the differences between their lengths. A bond that moves by over 1.2 Å counts as broken.", "known_errors": ["r²SCAN+rVV10's bare surface energies, as means over Wulff shapes, against 17 measured on oxides, nearly all by calorimetry on powders: 28% off on average (our mark is 25%), and 7 are too large in size; the changes between them are 79% off (mark 50%), and 37 of 49 go the right way. This missed our marks. The measurements disagree too: monoclinic ZrO2 has 3.45 J/m² by its heat of solution (Radha et al., 2009), and 1.93 by that of adsorbing water (Drazin and Castro, 2015).", "r²SCAN+rVV10's shifts of the outer atoms, against 18 from diffraction on TiO2, Al2O3, MgO and ZnO: 64% off on average (our mark is 40%), and 12 are too large in size; 16 of 18 have the right sign. This missed our marks.", "The crystals' ionisation energies in HSE06, one-shot or self-consistent, against 9 from photoemission on oxides and GaN: 7% off on average (our mark is 10%), and 3 are too large in size; the changes between them are 71% off (mark 50%), and 24 of 27 go the right way. This missed our marks.", "A search with twice the effort, from another seed, found a lower form, by over 0.02 J/m², in 0 of 40 bare films that keep their phase. The largest gain was 0.00 J/m², or 0% of their mean surface energy.", "The records give the forms so found, but a film with no such start may have missed as much.", "In PBEsol, Quantum ESPRESSO's energies for each area differ from VASP's by 1.1% on average, in 82 of our bare films.", "On average over the 348 of our bare HfO2 films that had both, one-shot HSE06 differs from self-consistent HSE06 by 0.3% in the energy for each area, +0.05 eV (+0.6%) in the ionisation energy and +0.13 eV (+2.5%) in the gap.", "Another code, our DFT code, with its own PAW files, puts the polar, antipolar and tetragonal crystals' r²SCAN+rVV10 energies over the monoclinic's within 2.1 meV per cation of VASP's, and within 3.5%."], "doubts": ["Some of these results are doubtful; see the notes after them."], "thickness_at_the_crystal's_density_nm": 1.54, "r²SCAN+rVV10_phase": "Of the 48 bonds that its middle has as cut, it has broken 0, and it has made 0 new. As vectors they lie 0.14 Å from the crystal's, and have 126% of the differences between their lengths. The coordination there is 6.0. So it keeps its phase. It is only metastable, as another film that was found lies 0.82 eV a cell (68 meV per cation) lower in r²SCAN+rVV10, at the same lattice. Of the 48 bonds that that one's middle has as cut, it has broken 10, and it has made 0 new. As vectors they lie 0.88 Å from the crystal's, and have -38% of the differences between their lengths. The coordination there is 6.6. So it has left its phase, as it was cut. Of the compound's crystals that we calculated, each turned and strained to fit, the nearest to its middle is monoclinic (P2₁/c), with the atoms a root-mean-square 0.15 Å off, and the next is non-polar orthorhombic (Pbcn), at 0.34 Å.", "energies": {"about": "The film's energy over that of its crystal under the same strain, for the area of its two faces, so it's their mean.", "surface_energy_J_per_m2": {"r²SCAN+rVV10": 1.699, "r²SCAN": 1.396, "PBEsol": 1.348, "LDA": 1.631, "one-shot HSE06": 1.191, "HSE06": 1.185, "spread_as_percent_of_the_main_value": 30}, "the_compound's_usual_phase": "monoclinic (P2₁/c)", "the_film's_energy_over_that_phase's_crystal_meV_per_cation": {"r²SCAN+rVV10": 619.5, "r²SCAN": 549.0, "PBEsol": 529.4, "LDA": 614.3, "one-shot HSE06": 508.3, "HSE06": 506.3}, "its_own_crystal's_part_of_that_meV_per_cation": {"r²SCAN+rVV10": 156.7, "r²SCAN": 168.6, "PBEsol": 162.0, "LDA": 170.0, "one-shot HSE06": 183.8, "HSE06": 183.4}}, "r²SCAN+rVV10_stress": {"about": "The film's stress beyond its crystal's, as the mean of its two faces. It's positive where a face would shrink, and x is along the cell's first axis.", "surface_stress_N_per_m": {"xx": -2.79, "yy": -2.77, "xy": -3.02}, "the_crystal's_own_GPa": {"xx": 9.16, "yy": 9.16, "xy": 0.03}}, "levels_eV": {"the_top's_vacuum_over_the_bottom's": {"r²SCAN+rVV10": 0.0, "r²SCAN": 0.0, "PBEsol": 0.0, "LDA": 0.0, "HSE06": 0.0}, "about_the_edges": "Against the vacuum beside each face. The film's own edges are its last filled and first empty levels, wherever in the film they lie. The crystal's edges are those of the bulk, placed by the mean potential at the middle layers' cations, so they leave out surface states and confinement.", "the_film's_own_edges": {"r²SCAN+rVV10": {"top": {"ionisation_energy": 7.55, "electron_affinity": 3.02}, "bottom": {"ionisation_energy": 7.55, "electron_affinity": 3.03}, "gap": 4.52}, "one-shot HSE06": {"top": {"ionisation_energy": 8.32, "electron_affinity": 2.54}, "bottom": {"ionisation_energy": 8.33, "electron_affinity": 2.54}, "gap": 5.79}, "HSE06": {"top": {"ionisation_energy": 8.27, "electron_affinity": 2.6}, "bottom": {"ionisation_energy": 8.27, "electron_affinity": 2.6}, "gap": 5.67}}, "the_crystal's_edges": {"r²SCAN+rVV10": {"top": {"ionisation_energy": 8.01, "electron_affinity": 3.09}, "bottom": {"ionisation_energy": 8.02, "electron_affinity": 3.1}, "gap": 4.92}, "one-shot HSE06": {"top": {"ionisation_energy": 8.74, "electron_affinity": 2.56}, "bottom": {"ionisation_energy": 8.75, "electron_affinity": 2.56}, "gap": 6.18}, "HSE06": {"top": {"ionisation_energy": 8.75, "electron_affinity": 2.68}, "bottom": {"ionisation_energy": 8.76, "electron_affinity": 2.69}, "gap": 6.07}}}, "r²SCAN+rVV10_structure": {"about": "Coordinations are Hoppe's effective ones, with their weighted bond lengths. An anion's charge is Bader's, with its hydrogens'. A face's anions are those down to 1.2 Å under its outer layer of cations.", "space_group_within_0.05_A": "P2_1", "its_cut_leaves_two_like_faces": true, "the_crystal": {"coordination": 6.7, "bond_A": 2.158, "bader_charge_e": 2.68, "anions": ["8 O on 4 cations at 2.23 Å, -1.34 e"]}, "layers_of_cations_from_the_top": {"coordination": [4.8, 5.9, 6.0, 6.0, 5.9, 4.8], "bond_A": [2.035, 2.097, 2.12, 2.12, 2.097, 2.035], "bader_charge_e": [2.58, 2.64, 2.66, 2.66, 2.64, 2.58]}, "spacings_between_them_A": [2.731, 2.564, 2.598, 2.564, 2.731], "their_changes_from_the_crystal's_percent": [6.6, 0.0, 1.4, 0.0, 6.6], "each_face's_anions_and_any_foreign_ones_inside": {"top": ["2 O on 2 cations at 2.01 Å, -1.27 e", "2 O on 3 cations at 2.08 Å, -1.31 e"], "bottom": ["2 O on 2 cations at 2.01 Å, -1.27 e", "2 O on 3 cations at 2.08 Å, -1.31 e"]}, "cell_A": [[5.118, 0.0, 0.0], [0.0, 5.118, 0.0], [0.0, 0.0, 29.0]], "fractional_positions": {"O": "0.6265 0.3693 0.7578; 0.1265 0.8693 0.7578; 0.1571 0.3387 0.6977; 0.6572 0.8386 0.6977; 0.7052 0.2905 0.6647; 0.2054 0.7904 0.6647; 0.2470 0.2473 0.6007; 0.7473 0.7476 0.6007; 0.7541 0.2431 0.5781; 0.2543 0.7429 0.5780; 0.2897 0.2143 0.5117; 0.7895 0.7149 0.5116; 0.7896 0.2153 0.4884; 0.2897 0.7147 0.4883; 0.2576 0.2471 0.4219; 0.7575 0.7473 0.4219; 0.7517 0.2528 0.3993; 0.2515 0.7525 0.3992; 0.2090 0.2945 0.3353; 0.7088 0.7946 0.3353; 0.6609 0.3426 0.3023; 0.1608 0.8426 0.3023; 0.1303 0.3731 0.2422; 0.6302 0.8731 0.2422", "Hf": "0.8694 0.1264 0.7274; 0.3695 0.6263 0.7274; 0.0010 0.4946 0.6332; 0.5011 0.9946 0.6332; 0.0054 0.9996 0.5448; 0.5056 0.4995 0.5447; 0.5048 0.9999 0.4552; 0.0047 0.5000 0.4552; 0.0045 0.9988 0.3668; 0.5046 0.4989 0.3668; 0.3732 0.1302 0.2726; 0.8731 0.6303 0.2726"}}, "notes_on_the_results": {"doubts": ["Any faces with which it leaves its phase are passed over, so its faces needn't be those that it has at other thicknesses.", "No barrier towards the lower film was calculated, so this one may only rest on a shoulder on the way there."]}, "run_times": ["a crystal's r²SCAN+rVV10 relaxation in VASP, with steps from PET-MAD, 6 runs (12 atoms): 264 to 519 s each on 8 vCPUs (AMD EPYC).", "a crystal's r²SCAN+rVV10 relaxation in VASP, with steps from PET-MAD, 4 runs (12 to 24 atoms): 162 to 482 s each on 16 vCPUs (AMD EPYC).", "a search of the faces with the learned potential PET-MAD, 2 runs (36 atoms): 240 to 440 s each on 16 vCPUs (AMD EPYC, Intel Xeon).", "a film's r²SCAN+rVV10 relaxation in VASP, with steps from PET-MAD, 5 runs (36 atoms): 496 to 2,237 s each on 16 vCPUs (AMD EPYC).", "relaxations with the learned potential PET-MAD (36 atoms): 113 s on 8 vCPUs (AMD EPYC).", "a film's single points in VASP, in r²SCAN+rVV10, r²SCAN, PBEsol and the LDA, with Bader's charges by critic2 (36 atoms): 475 s on 16 vCPUs (Intel Xeon).", "a film's one-shot HSE06 single point in VASP, after one in r²SCAN+rVV10 (36 atoms): 461 s on 16 vCPUs (Intel Xeon).", "a film's HSE06 single point in VASP, after one in r²SCAN+rVV10 (36 atoms): 1,474 s on 32 vCPUs (Intel Xeon).", "a crystal's single points in VASP, in r²SCAN+rVV10, r²SCAN, PBEsol and the LDA, with Bader's charges by critic2, 3 runs (12 atoms): 137 to 288 s each on 8 vCPUs (AMD EPYC).", "a crystal's one-shot HSE06 single point in VASP, after one in r²SCAN+rVV10, 4 runs (12 atoms): 105 to 173 s each on 8 vCPUs (AMD EPYC).", "a crystal's HSE06 single point in VASP, after one in r²SCAN+rVV10, 2 runs (12 atoms): 416 to 555 s each on 16 vCPUs (AMD EPYC).", "a crystal's HSE06 single point in VASP, after one in r²SCAN+rVV10, 2 runs (12 atoms): 583 to 947 s each on 32 vCPUs (AMD EPYC).", "a crystal's single points in VASP, in r²SCAN+rVV10, r²SCAN, PBEsol and the LDA, with Bader's charges by critic2 (12 atoms): 176 s on 16 vCPUs (AMD EPYC)."]}